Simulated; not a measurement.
{"formula": "LaNiSn3", "space_group": "Cmmm", "property": "relaxed structure and formation energy", "method": {"name": "r²SCAN", "program": "dft", "known_error": "On alloys and other crystals with few anions or none in our tests, it missed measured formation enthalpies by 0.05 eV per atom and volumes by 1.5% on average. Its competing phases and elements may have used any of our builds. Put on one zero, their energies agreed within 0.13 meV per atom in nine of ten, but about one magnetic run in fifty ended in another state."}, "notes": ["A learned potential took the relaxation's first steps, and DFT finished it. No distortion of lower symmetry was looked for, except any that an order of spins or orbitals brings, so the crystal may be unstable against one.", "The values with spin–orbit coupling rest on a further run, with no atom moved. All the others leave it out.", "The hull is built from a list of measured and predicted phases of these elements, in the same method. Most of those were relaxed by a learned potential and then loosely by DFT, which in a few left the potential's cell as it was.", "In our tests the cohesive energies of 22 transition metals missed by 0.4 eV per atom on average, and a compound carries its elements' errors in proportion.", "The states at the Fermi level are averaged over about 0.1 eV.", "A label such as Sn1 counts that element's sites, in the structure's order.", "The formation energy is relative to double hcp La, ferromagnetic fcc Ni and grey Sn.", "r²SCAN puts grey tin, the reference for Sn, about 0.1 eV per atom too far below white tin, the metal (against the real difference in Mehl et al., arXiv:2010.07168). So a metal's formation energy can be about 0.1 eV too high for each Sn atom, as our fit to measured intermetallics also finds, with a wide scatter. That changes its energy above the hull only where elemental Sn is a competing phase."], "caution": "Some of these results are doubtful; see the notes after them.", "structure": {"cell": {"a": 4.52, "b": 23.969, "c": 4.506}, "sites": [["La", "4i", 0, 0.1684, 0], ["Ni", "4j", 0, 0.3899, 0.5], ["Sn", "4i", 0, 0.4404, 0], ["Sn", "4j", 0, 0.0598, 0.5], ["Sn", "4j", 0, 0.2862, 0.5]], "relaxed_in": "r²SCAN", "before_relaxation": {"source": "a calculated one from the Open Quantum Materials Database", "space_group": "Cmmm", "cell": {"a": 4.545, "b": 24.126, "c": 4.514}, "sites": [["La", "4i", 0, 0.1687, 0], ["Ni", "4j", 0, 0.3894, 0.5], ["Sn", "4i", 0, 0.4402, 0], ["Sn", "4j", 0, 0.0599, 0.5], ["Sn", "4j", 0, 0.2861, 0.5]]}}, "values": {"formation_energy_eV_per_atom": -0.586, "energy_above_hull_meV_per_atom": 0, "cohesive_energy_eV_per_atom": 4.26, "band_gap_eV": 0.0, "states_at_fermi_level_per_eV_per_atom": 0.31, "unenhanced_sommerfeld_coefficient_mJ_per_K2_per_mol_of_atoms": 0.73, "density_g_per_cm3": 7.53, "volume_Å3_per_atom": 24.41, "magnetic_order": "none", "formation_energy_with_spin_orbit_eV_per_atom": -0.586, "band_gap_with_spin_orbit_eV": 0.0, "states_at_fermi_level_with_spin_orbit_per_eV_per_atom": 0.31, "dimensions_of_bonding": 3, "is_polar": false, "nearest_neighbours_Å": {"Ni–Sn": 2.49, "La–Sn": 3.37}, "neighbours": {"La": "10 Sn at 3.37 to 3.61 Å and 4 Ni at 3.48 Å", "Ni": "5 Sn (1 at 2.49 and 4 at 2.56 Å) and 4 La at 3.48 Å", "Sn1": "2 Ni at 2.56 Å (124° apart), 5 Sn (1 at 2.86 and 4 at 3.19 Å) and 2 La at 3.45 Å", "Sn2": "2 Ni at 2.56 Å (124° apart), 5 Sn (1 at 2.86 and 4 at 3.19 Å) and 2 La at 3.44 Å", "Sn3": "1 Ni at 2.49 Å, 2 Sn at 2.85 Å and 6 La (4 at 3.37 and 2 at 3.61 Å)"}, "lowest_mixture_of_other_formulas": [{"formula": "La2NiSn6", "space_group": "Amm2", "share_of_atoms": 0.6, "formation_energy_eV_per_atom": -0.576, "structure_is_from": "Alexandria"}, {"formula": "LaNiSn2", "space_group": "Cmcm", "share_of_atoms": 0.267, "formation_energy_eV_per_atom": -0.698, "structure_is_from": "the Materials Project"}, {"formula": "NiSn", "space_group": "P6_3/mmc", "share_of_atoms": 0.133, "formation_energy_eV_per_atom": -0.21}], "energy_above_that_mixture_meV_per_atom": -26}, "notes_on_the_results": {"notes": ["Learned potentials relaxed some other structures of this formula and put them higher, and DFT didn't calculate them, so one may still be lower. The nearest is in space group I4mm, and is estimated to lie about 55 meV per atom higher.", "The relaxed crystal is itself among the listed phases, one from OQMD.", "No lower state came from starting with parallel or opposed spins."]}, "run_times": {"relaxation_and_ground_state": ["The learned potential PET-OMat, first guess at the structure, which DFT may not use (10 atoms): 14 s on 4 vCPUs (AMD EPYC).", "r²SCAN single point, 8 runs (10 atoms): from 11 s (196 k-points, light settings) to 60 s (432 k-points) on 4 vCPUs, summing to 3.5 min.", "r²SCAN single point, 6 runs (spin-polarised, light settings): from 10 s (10 atoms, 128 k-points) to 18 s (20 atoms, 98 k-points) on 16 vCPUs (AMD EPYC), summing to 92 s.", "r²SCAN relaxation (10 atoms, 144 k-points, 5 steps): 21 s on 4 vCPUs (Intel Xeon 6975P-C).", "r²SCAN single point with band energies (10 atoms, 243 k-points, bands at 177 k-points): 17 s on 16 vCPUs (AMD EPYC).", "r²SCAN single point with density of states (10 atoms, 100 k-points, 800-point k-mesh for the density of states): 7 s on 16 vCPUs (AMD EPYC).", "r²SCAN+SOC single point with density of states (10 atoms, 100 k-points, 800-point k-mesh for the density of states): 44 s on 16 vCPUs (AMD EPYC).", "Together these used 59 vCPU-minutes."]}}